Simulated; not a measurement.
{"formula": "TiVBr6", "space_group": "P-31m", "property": "refractive index and optical absorption", "method": {"name": "r²SCAN+U+rVV10 by independent particles, moved to HSE06's gap, without excitons, local fields, phonons or spin–orbit coupling", "program": "dft", "known_error": "We have no test on magnets, and in our tests on 54 other crystals with direct gaps over 1.2 eV, it missed the refractive index measured below the gap by 3% on average."}, "notes": ["In a magnet one shift for all transitions is crude, and those within an ion's own shell, which colour many such crystals, are missing. Local fields would lower the index and the absorption most for light polarised perpendicular to its chains.", "HSE06 can hold up moments and open a false gap in a compound that is really a metal, as many with one d electron or a mixed valence are.", "The onsets share the error of HSE06's gap. In our tests on 44 magnetic insulators of 3d metals, HSE06 missed the measured gap, mostly an edge of absorption, by 0.7 eV on average, and was usually too wide.", "The remaining notes are on the crystal's structure and ground state.", "In our tests on five chlorides and bromides, the gap in r²SCAN with a U was up to 1.5 eV too narrow.", "r²SCAN+U+rVV10 can choose the wrong magnetic order, or give one to a crystal that really has none."], "caution": "Some of these results are doubtful; see the notes after them.", "values": {"refractive_index_at_long_wavelengths": 2.37, "electronic_permittivity": 5.69, "refractive_index_at_589_nm": 1.53, "refractive_index_at_589_nm_by_polarisation": {"across c": 2.21, "along c": 0.17}, "birefringence_at_long_wavelengths": 0.654, "birefringence_at_589_nm": 2.046, "abbe_number": null, "onset_of_direct_absorption_at_1_per_μm_eV": 1.45, "onset_above_band_gap_eV": 0.01, "onset_of_direct_absorption_at_10_per_μm_eV": 1.47, "direct_absorption_at_589_nm_per_μm": 5.3, "efficiency_of_an_ideal_solar_cell_0.5_μm_thick_by_direct_absorption_percent": 26.2}, "structure": {"cell": {"a": 6.516, "c": 6.189}, "sites": [["Ti", "1a", 0, 0, 0], ["V", "1b", 0, 0, 0.5], ["Br", "6k", 0.3127, 0, 0.2418]], "relaxed_in": "r²SCAN+U+rVV10 (U = 1.4 eV on Ti and 1 eV on V)", "starting_structure": "a calculated one from the Open Quantum Materials Database"}, "ground_state": {"method": "r²SCAN+U+rVV10", "program": "dft", "energy_above_hull_meV_per_atom": 20, "magnetic_order": "antiferromagnetic"}, "notes_on_the_results": {"notes": ["Every transition is moved up by 0.46 eV, which makes the least direct gap 1.45 eV, as in HSE06. That is also its band gap, to within 0.02 eV.", "The transition across r²SCAN+U+rVV10's least direct gap is weak: its Kane energy 2|p|²/m is 0.44 eV, as a mean over polarisations (0.01 across c and 1.3 along c). The first transition at that point whose mean Kane energy is 1 eV or more lies 2.93 eV higher. But absorption is strong just above that gap, so the transition across the least direct gap doesn't describe the edge.", "Some polarisation reaches 1 per μm at 1.45 eV, and at 1.84 eV all of them do, a spread of 0.39 eV. By axis, it is first reached at 1.58 eV across c and 1.45 eV along c.", "Up to 8 eV, the mean ε₂, smoothed by 0.1 eV, has 5 peaks, of which the lowest in energy and the most prominent are 6.6 at 1.6 eV, 4.6 at 3.2 eV, 4.8 at 4.4 eV and 4.7 at 6.4 eV.", "Light of 589 nm lies above the direct gap, so the index there is the real part of a complex one, which we haven't tested and which can change fast with the wavelength. The mean index rises by 0.0615 from 656 to 486 nm, for an Abbe number of 8.7, which doesn't count, since the crystal absorbs at or near those wavelengths.", "The mean indices, the absorption, its onsets and the efficiency are from n and k averaged over the three principal polarisations, whose permittivities are the eigenvalues of the complex tensor. The electronic permittivity is the mean of those eigenvalues in the static limit, and so needn't be the mean index squared. At 589 nm the three polarisations have indices of 0.17, 2.20 and 2.22, and coefficients 4πk/λ of 15, 0.76 and 0.40 per μm. Where the polarisations differ much, a real film or powder can be far from their mean, depending on its grains' size and orientation. For the first polarisation, ε₁ is negative, and a flat face would reflect 63% of the light, so the coefficient says how fast light dies away inside the crystal, and not how much of a beam is absorbed. Strong transitions at lower photon energies push at least one polarisation's ε₁ near or below zero there. Local fields and those transitions' lifetimes would move and weaken that resonance, so the values at this wavelength are only rough.", "Sunlight (AM1.5G) offers 31.4 mA/cm² above the band gap of 1.44 eV, of which a film 500 nm thick on a mirror, with no reflection at its front, absorbs 25.1. With only the radiative loss of a perfect absorber with that gap, a film's efficiency would be 26.2%.", "The order of its spins splits polarisations that the given structure makes alike, so the spread of the onsets is unsure, and the birefringence may owe something to that order."]}, "run_times": {"this_property": ["HSE06 single point with band energies (16 atoms, 18 k-points, bands at 8 k-points, spin-polarised): 42 s on 16 vCPUs (AMD EPYC).", "PBEsol+U single point (16 atoms, 12 k-points, spin-polarised): 11 s on 4 vCPUs (Intel Xeon).", "HSE06 single point (16 atoms, 18 k-points, spin-polarised): 40 s on 16 vCPUs (Intel Xeon).", "r²SCAN+U+rVV10 single point with independent-particle optics (16 atoms, 96 k-points, 48-point k-mesh for the optics, 168 bands, k·p interpolation between the k-points, spin-polarised): 37 s on 16 vCPUs (AMD EPYC).", "r²SCAN+U+rVV10 single point with independent-particle optics (16 atoms, 96 k-points, 1 k-point for the optics, 46 empty bands, spin-polarised): 71 s on 16 vCPUs (Intel Xeon).", "Together these used 51 vCPU-minutes."]}}